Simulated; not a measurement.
{"formula": "Pd2ZnAl2", "space_group": "P4/mbm", "property": "plasma frequency and Fermi velocity", "method": {"name": "r²SCAN", "program": "The DFT code and BoltzTraP2 26.3.1", "known_error": "In our tests on 28 metals, its plasma frequencies missed the measured ones by 13% in the median and were mostly too high, most of all in the magnets Fe and FeSn, at 1.7 and 2.6 times the measured."}, "notes": ["BoltzTraP2 interpolated the bands from 868 irreducible k-points. The sums over the Fermi surface are at 300 K, without spin–orbit coupling. The plasma frequency is Drude's, unscreened. All electrons are taken to have one mean free path λ, which isn't calculated. Correlations that make electrons heavier are left out."], "structure": {"cell": {"a": 7.026, "c": 3.055}, "sites": [["Pd", "4g", 0.1506, 0.6506, 0], ["Zn", "2a", 0, 0, 0], ["Al", "4h", 0.3533, 0.8533, 0.5]], "relaxed_in": "r²SCAN", "starting_structure": "a calculated one from the Alexandria database"}, "values": {"plasma_frequency_eV": 5.37, "rms_fermi_velocity_1e5_m_per_s": 9.92, "resistivity_times_mean_free_path_1e-16_ohm_m2": 17.6, "lowest_plasma_frequency_eV": 5.29, "highest_plasma_frequency_eV": 5.53, "resistivity_times_mean_free_path_along_best_axis_1e-16_ohm_m2": 15.2, "resistivity_times_mean_free_path_along_worst_axis_1e-16_ohm_m2": 19.1}, "ground_state": {"method": "r²SCAN", "program": "dft", "energy_above_hull_meV_per_atom": 92, "magnetic_order": "none"}, "notes_on_the_results": {"notes": ["The plasma frequency is 5.29 eV in the ab plane and 5.53 along c, with a root mean square of 5.37. On their own k-mesh, these sums have 0.17 states per eV and atom at the Fermi level.", "The resistivity times λ is 19.1 × 10⁻¹⁶ Ω m² in the ab plane and 15.2 along c, with a harmonic mean of 17.6."]}, "run_times": {"this_property": ["r²SCAN single point with band energies (10 atoms, 288 k-points, bands at 66 k-points): 14 s on 4 vCPUs (AMD EPYC).", "r²SCAN single point with band energies, 6 runs (10 atoms, 288 k-points): from 8 s (bands at 320 k-points) to 24 s (bands at 868 k-points) on 16 vCPUs, summing to 80 s.", "BoltzTraP2, band interpolation and Boltzmann transport, 4 runs (10 atoms, 6 bands): from 11 s (357 irreducible k-points) to 14 s (868 irreducible k-points) on 4 vCPUs (Intel Xeon), summing to 52 s.", "Together these used 26 vCPU-minutes."]}}